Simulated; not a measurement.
{"formula": "TaCo2B2", "space_group": "P2_1/m", "property": "relaxed structure and formation energy", "method": {"name": "r²SCAN", "program": "dft", "known_error": "On alloys and other crystals with few anions or none in our tests, it missed measured formation enthalpies by 0.05 eV per atom and volumes by 1.5% on average. Its competing phases and elements may have used any of our builds. Put on one zero, their energies agreed within 0.13 meV per atom in nine of ten, but about one magnetic run in fifty ended in another state."}, "notes": ["A learned potential took the relaxation's first steps, and DFT finished it. No distortion of lower symmetry was looked for, except any that an order of spins or orbitals brings, so the crystal may be unstable against one.", "The values with spin–orbit coupling rest on a further run, with no atom moved. All the others leave it out.", "The hull is built from a list of measured and predicted phases of these elements, in the same method. Most of those were relaxed by a learned potential and then loosely by DFT, which in a few left the potential's cell as it was.", "In our tests the cohesive energies of 22 transition metals missed by 0.4 eV per atom on average, and a compound carries its elements' errors in proportion.", "The states at the Fermi level are averaged over about 0.1 eV.", "A label such as Co1 counts that element's sites, in the structure's order.", "The formation energy is relative to bcc Ta, ferromagnetic fcc Co (lower in r²SCAN than its usual form) and α-rhombohedral B.", "r²SCAN puts the magnetic metals Cr, Fe and Co too low in energy beside many of their compounds, so one that has been made can seem unstable, most of all where that element is among its competing phases. In our tests, the formation energies of CoSb, Co₂P, Zr₂Co, HfCo₂, FeGe, FeSi and Cr₃Si lay about 0.1 to 0.2 eV per atom above measured ones, but those of Pt's alloys with Cr or Fe (CrPt₃, FePt, FePt₃ and Fe₃Pt) lay about as far below."], "structure": {"cell": {"a": 3.626, "b": 3.245, "c": 8.177, "beta": 95.23}, "sites": [["Ta", "2e", 0.2055, 0.25, 0.2541], ["Co", "2e", 0.34, 0.25, 0.904], ["Co", "2e", 0.7499, 0.25, 0.4967], ["B", "2e", 0.2803, 0.25, 0.6521], ["B", "2e", 0.8575, 0.25, 0.9844]], "relaxed_in": "r²SCAN", "before_relaxation": {"source": "a calculated one from the Alexandria database", "space_group": "P2_1/m", "cell": {"a": 3.656, "b": 3.264, "c": 8.24, "beta": 95.27}, "sites": [["Ta", "2e", 0.2056, 0.25, 0.2534], ["Co", "2e", 0.3409, 0.25, 0.903], ["Co", "2e", 0.75, 0.25, 0.4963], ["B", "2e", 0.281, 0.25, 0.6518], ["B", "2e", 0.8593, 0.25, 0.9843]]}}, "values": {"formation_energy_eV_per_atom": -0.434, "energy_above_hull_meV_per_atom": 70, "cohesive_energy_eV_per_atom": 6.39, "band_gap_eV": 0.0, "states_at_fermi_level_per_eV_per_atom": 0.45, "unenhanced_sommerfeld_coefficient_mJ_per_K2_per_mol_of_atoms": 1.07, "density_g_per_cm3": 11.11, "volume_Å3_per_atom": 9.58, "magnetic_order": "none", "formation_energy_with_spin_orbit_eV_per_atom": -0.433, "band_gap_with_spin_orbit_eV": 0.0, "states_at_fermi_level_with_spin_orbit_per_eV_per_atom": 0.46, "dimensions_of_bonding": 3, "is_polar": false, "nearest_neighbours_Å": {"Co–B": 1.92, "Ta–B": 2.44}, "neighbours": {"Ta": "7 B at 2.44 to 2.56 Å, 9 Co at 2.60 to 2.95 Å and 2 Ta at 3.24 Å [1 more B at 3.24 Å]", "Co1": "5 B at 1.92 to 2.05 Å, 2 Co at 2.47 Å and 5 Ta (2 at 2.72, 2 at 2.78 and 1 at 2.95 Å)", "Co2": "4 B (2 at 2.02 and 2 at 2.21 Å), 4 Co (2 at 2.43 and 2 at 2.44 Å) and 4 Ta (2 at 2.60, 1 at 2.67 and 1 at 2.69 Å) [CoB₄ tetrahedron]", "B1": "5 Co (2 at 2.02, 1 at 2.05 and 2 at 2.21 Å) and 4 Ta (2 at 2.54 and 2 at 2.56 Å)", "B2": "4 Co (1 at 1.92, 1 at 1.93 and 2 at 2.02 Å), 2 B at 1.93 Å and 3 Ta (1 at 2.44 and 2 at 2.53 Å)"}, "lowest_mixture_of_other_formulas": [{"formula": "TaCoB2", "space_group": "Pnma", "share_of_atoms": 0.8, "formation_energy_eV_per_atom": -0.63, "structure_is_from": "our own calculations"}, {"formula": "Co", "share_of_atoms": 0.2}], "energy_above_that_mixture_meV_per_atom": 70}, "notes_on_the_results": {"notes": ["Another structure of this formula, one from OQMD in space group I4/mmm, lies 66 meV per atom below the crystal. That structure has a formation energy of −0.500 eV per atom and 9.5 Å³ per atom, and is listed with 5 atoms in its primitive cell. On its own mesh of k-points, that structure's gap is zero in r²SCAN.", "No lower state came from starting with parallel or opposed spins."]}, "run_times": {"relaxation_and_ground_state": ["The learned potential PET-OMat, first guess at the structure, which DFT may not use (10 atoms): 13 s on 4 vCPUs (AMD EPYC).", "r²SCAN single point, 4 runs (10 atoms): from 10 s (320 k-points, light settings) to 20 s (100 k-points, spin-polarised) on 4 vCPUs (Intel Xeon), summing to 60 s.", "r²SCAN single point, 14 runs: from 8 s (10 atoms, 360 k-points, spin-polarised, light settings) to 31 s (20 atoms, 168 k-points, spin-polarised, light settings) on 16 vCPUs (Intel Xeon), summing to 3.8 min.", "r²SCAN relaxation (10 atoms, 384 k-points, 5 steps): 7 s on 16 vCPUs (Intel Xeon).", "r²SCAN single point with band energies (10 atoms, 486 k-points, bands at 612 k-points): 12 s on 16 vCPUs (Intel Xeon).", "r²SCAN single point with density of states (10 atoms, 192 k-points, 1,536-point k-mesh for the density of states): 13 s on 16 vCPUs (Intel Xeon).", "r²SCAN+SOC single point with density of states (10 atoms, 192 k-points, 1,536-point k-mesh for the density of states): 49 s on 16 vCPUs (Intel Xeon).", "Together these used 88 vCPU-minutes."]}}